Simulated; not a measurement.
{"formula": "Pt2PdIn", "space_group": "P2_1/m", "property": "plasma frequency and Fermi velocity", "method": {"name": "r²SCAN", "program": "The DFT code and BoltzTraP2 26.3.1", "known_error": "In our tests on 28 metals, its plasma frequencies missed the measured ones by 13% in the median and were mostly too high, most of all in the magnets Fe and FeSn, at 1.7 and 2.6 times the measured."}, "notes": ["BoltzTraP2 interpolated the bands from 1131 irreducible k-points. The sums over the Fermi surface are at 300 K, without spin–orbit coupling. The plasma frequency is Drude's, unscreened. All electrons are taken to have one mean free path λ, which isn't calculated. Correlations that make electrons heavier are left out."], "caution": "The crystal's structure or ground state is in some doubt; see the notes after the results.", "structure": {"cell": {"a": 5.588, "b": 4.126, "c": 5.652, "beta": 95.02}, "sites": [["Pt", "2e", 0.1173, 0.25, 0.3822], ["Pt", "2e", 0.6209, 0.25, 0.3564], ["Pd", "2e", 0.1428, 0.25, 0.8778], ["In", "2e", 0.6535, 0.25, 0.8515]], "relaxed_in": "r²SCAN", "starting_structure": "a calculated one from the Alexandria database"}, "values": {"plasma_frequency_eV": 5.06, "rms_fermi_velocity_1e5_m_per_s": 6.51, "resistivity_times_mean_free_path_1e-16_ohm_m2": 13.0, "lowest_plasma_frequency_eV": 4.59, "highest_plasma_frequency_eV": 5.47, "resistivity_times_mean_free_path_along_best_axis_1e-16_ohm_m2": 10.9, "resistivity_times_mean_free_path_along_worst_axis_1e-16_ohm_m2": 15.6}, "ground_state": {"method": "r²SCAN", "program": "dft", "energy_above_hull_meV_per_atom": 50, "magnetic_order": "none"}, "notes_on_the_results": {"notes": ["The plasma frequency is 5.47 eV along b, 5.10 at 10° from the normal to the bc plane and 4.59 at 10° from c, with a root mean square of 5.06. On their own k-mesh, these sums have 0.38 states per eV and atom at the Fermi level.", "The resistivity times λ is 10.9 × 10⁻¹⁶ Ω m² along b, 13.5 at 9° from the normal to the bc plane and 15.6 at 9° from c, with a harmonic mean of 13.0.", "The remaining notes are on the crystal's structure and ground state.", "Another structure of this formula, one from Alexandria in space group P4/mmm, lies 45 meV per atom below the crystal."]}, "run_times": {"this_property": ["r²SCAN single point with band energies, 5 runs (8 atoms, 336 k-points): from 7 s (bands at 167 k-points) to 26 s (bands at 1,131 k-points) on 16 vCPUs, summing to 84 s.", "BoltzTraP2, band interpolation and Boltzmann transport, 3 runs (8 atoms, 7 bands): from 9 s (167 irreducible k-points) to 10 s (1,131 irreducible k-points) on 4 vCPUs, summing to 28 s.", "Together these used 24 vCPU-minutes."]}}